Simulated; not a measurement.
{"title": "Br* + H* → HBr(g), at two neighbouring rebonded atoms at a step's foot (Ge–Br and Ge–H) on otherwise Cl-covered Si(001)-2×1 with rebonded SB steps", "sort": "recombinative desorption", "process": "epitaxy on Si from the vapour, or its doping, pretreatment or contamination", "equation": "Br* + H* → HBr(g)", "surface": "Cl-covered Si(001)-2×1 with rebonded SB steps: a strip of the top layer, three dimers long, that repeats every eight surface spacings. The steps cross its dimer rows, and the lower terrace's first atoms are bonded to their edges. Each dangling bond bears Cl, except at the reacting site. The site is two neighbouring rebonded atoms at a step's foot (Ge and Ge), of which the first bears Br and the second H. In the equation, * marks a group on the surface.", "series": [{"series": "recombinative desorption, as the face changes (reaction: Br* + H* → HBr(g); crystal: Si; cover of the other sites: Cl; site's atoms: Ge and Ge)", "what_changes": "the face", "here": "(001)-2×1 with rebonded SB steps, at two neighbouring rebonded atoms at a step's foot (Ge–Br and Ge–H)"}, {"series": "recombinative desorption, as the reaction changes (crystal: Si; face: (001)-2×1 with rebonded SB steps; cover of the other sites: Cl; site: two neighbouring rebonded atoms at a step's foot; site's atoms: Ge and Ge)", "what_changes": "the reaction", "here": "Br* + H* → HBr(g), at two neighbouring rebonded atoms at a step's foot (Ge–Br and Ge–H)"}, {"series": "recombinative desorption, as the cover of the other sites changes (reaction: Br* + H* → HBr(g); crystal: Si; face: (001)-2×1 with rebonded SB steps; at two neighbouring rebonded atoms at a step's foot (Ge–Br and Ge–H))", "what_changes": "the cover of the other sites", "here": "Cl"}, {"series": "recombinative desorption, as the site's atoms change (reaction: Br* + H* → HBr(g); crystal: Si; face: (001)-2×1 with rebonded SB steps; cover of the other sites: Cl; site: two neighbouring rebonded atoms at a step's foot)", "what_changes": "the site's atoms", "here": "at two neighbouring rebonded atoms at a step's foot (Ge–Br and Ge–H)"}], "method": {"slab": "The slab has 7 atomic layers, and was built at the bulk's r²SCAN+rVV10 lattice constants. Its lowest two layers are held, as is the underside's ending of H. The top's reconstruction and cover were chosen, and weren't tested against others. For this record DFT relaxed all but the 128 held atoms of the slab's 296 (Ge₂Si₂₀₂H₆₅BrCl₂₆), in a periodic cell of 15.37 by 30.75 Å at 90° (4.73 nm²) that is 22.5 Å high.", "dft": "Plane-wave PAW DFT in our DFT code, with a cutoff of 510 eV (around which the plane waves fade out), the single k-point (0.25, 0.25), Gaussian smearing of 0.02 eV and a dipole correction. Each gas is one molecule in a box, at the same cutoff. Structures were converged on r²SCAN+rVV10's own forces, to 0.03 eV/Å unless a doubt says otherwise, by our optimiser, in which a learned potential only chooses the next point. Each energy is then a single point with a search for lower electronic states, magnetic ones included. The values in HSE06-D3(BJ), rev-vdW-DF2 and RPBE are such single points on r²SCAN+rVV10's structures, and not those methods' own minima or saddles. RPBE has no dispersion term, so can put a state that dispersion binds, as it does a large adsorbed molecule, far too high.", "search": "Paths were searched with the potential PET-MAD (PET-MAD-S 1.6, learned from r²SCAN without spin), with D3(BJ) added. From 1 choice of reacting atoms it relaxed 240 poses with the bonds half made, tried to climb from 2 of them to saddles, and drove the bonds from 30 other starts, and found 30 paths, repeats included. One of the lowest paths was then tried in DFT. A path, or another reaction altogether, may exist.", "zero_point_terms": "They are harmonic, from the vibrations of 9 atoms at and around the reacting bonds, with all the others held. Each is for r²SCAN+rVV10's own states, and needn't suit a method whose value is between others."}, "known_errors": ["This sort of step missed our check against measurements. Against 6 measured barriers to the desorption of H₂ from Si, Ge and diamond, and of HCl and HBr from Ge, with zero-point terms added and the lowest of our mechanisms for each, r²SCAN+rVV10 was off by 0.33 eV on average (15% of their mean size), and too high in 4. On the same structures the error was 0.34 eV (15%) in HSE06-D3(BJ), 0.43 eV (19%) in rev-vdW-DF2, 0.49 eV (21%) in RPBE. Of 8 differences over 0.3 eV between those cases, r²SCAN+rVV10 had the right sign in 8, and was off by 0.63 eV (39%) on average. Most of the references rest on desorption peaks with an assumed prefactor, and are uncertain by about 15%. The largest misses, on diamond, are each for one mechanism. ", "In 94 random steps of this kind, a second search with two to four times the tries found a path more than 0.1 eV lower, or one with no barrier, in 6, where barriers averaged 1.0 eV. Six slower ones hadn't ended, and neither search can find a mechanism that wasn't among its routes.", "On our structures, mostly of non-metals, VASP's single points repeated 133 of r²SCAN+rVV10's barriers to 0.008 eV on average (1% of their mean size), and 159 reaction energies to 0.012 eV (1%). A finer k-mesh moved such values by under 0.01 eV on average (under 1%), and by 0.17 eV at most.", "Energies are electronic ones, extrapolated to no smearing, with no zero-point, thermal or entropy terms and no spin–orbit coupling. They hold for this slab and coverage, and the slab's size wasn't varied for this case."], "reacting_bonds": {"where_the_product's_search_began": "the two groups join and leave", "bonds_to_form": ["Br296–H295"], "bonds_to_break": ["Ge24–H295"], "bonds_free_to_break_or_stay": ["Ge23–Br296"]}, "outcome": "No path for this step was found, so the barrier is unknown. One search ended thus: “The path has a hump, at which no saddle was found.” The product is the lowest that a separate search with the potential found, relaxed by DFT.", "values": [{"quantity": "barrier", "definition": "No path was found.", "eV": null}, {"quantity": "reaction energy", "definition": "The energy of the products apart less that of the surface before the step. It's negative where the step releases energy. The surface after is the lowest of 3 relaxed forms.", "eV": {"r²SCAN+rVV10": 2.49, "HSE06-D3(BJ)": 2.56, "rev-vdW-DF2": 2.32, "RPBE": 1.91}, "agreement": "The slab's 3 methods with dispersion agree on the sign, and span 0.24 eV, or 10% of r²SCAN+rVV10's value. RPBE, without dispersion, has the same sign as r²SCAN+rVV10.", "zero_point_term_to_add_eV": {"r²SCAN+rVV10": -0.07}}], "states": {"about": "All of these are r²SCAN+rVV10's, unless a key names another method. An atom's number is its place in the cell, and a bonded neighbour is any atom within about 1.3 times the sum of the covalent radii, which at a saddle can be a mere contact. Energies count from the surface before the step, with any arriving gas far away. Stiff vibrations are the harmonic ones above 1300 cm⁻¹, of the atoms around the reacting bonds alone. Bader's charges are left out where their basins were doubtful, and on a slab with covalent bonds between like atoms, where their signs can mislead. Löwdin's are on another scale, and are too positive by the electrons that their orbitals miss, as their mean shows. Atoms' moments are Hirshfeld's. A slab's gap and edges are those of the whole thin slab at its k-points, surface states and underside included, so they aren't the material's own. Those points omit Γ, so they can overstate even the slab's gap, and serve only to compare states. Where a molecule has no bound empty level, its LUMO is a state of its box. The dipole is the whole cell's, and is positive where its positive end is on top.", "in_order": [{"state": "the surface before the step", "is": "a minimum", "energy_eV": 0.0, "lengths_Å": {"Br296–H295": 3.76, "Ge24–H295": 1.53, "Ge23–Br296": 2.33}, "stiff_vibrations_per_cm": [2096], "bonded_neighbours_Å": {"Ge23": "Br296 2.33, Si55 2.42, Si54 2.44, Si27 2.56", "Ge24": "H295 1.53, Si55 2.42, Si56 2.43, Si28 2.55", "H295": "Ge24 1.53", "Br296": "Ge23 2.33"}, "loewdin_charges_e": {"Ge23": 0.2, "Ge24": 0.07, "H295": 0.01, "Br296": -0.18, "mean of all atoms": 0.04}, "gap_eV": {"r²SCAN+rVV10": 1.31, "HSE06-D3(BJ)": 1.77}, "band_edges_from_the_vacuum_eV": {"r²SCAN+rVV10": {"highest_filled": -6.2, "lowest_empty": -4.89}, "HSE06-D3(BJ)": {"highest_filled": -6.52, "lowest_empty": -4.76}}, "dipole_e_Å": -2.14}, {"state": "the surface after the step", "is": "a minimum", "bonded_neighbours_Å": {"Ge23": "Si55 2.43, Si54 2.44, Si27 2.58", "Ge24": "Si55 2.43, Si56 2.44, Si28 2.58"}, "loewdin_charges_e": {"Ge23": 0.01, "Ge24": 0.01, "mean of all atoms": 0.04}, "moments_muB": {"cell": 0.0, "Ge23": 0.52, "Ge24": -0.52}, "gap_eV": {"r²SCAN+rVV10": 1.04, "HSE06-D3(BJ)": 1.38}, "band_edges_from_the_vacuum_eV": {"r²SCAN+rVV10": {"highest_filled": -6.0, "lowest_empty": -4.96}, "HSE06-D3(BJ)": {"highest_filled": -6.23, "lowest_empty": -4.86}}, "dipole_e_Å": -2.05}, {"state": "the leaving gas", "is": "a molecule of HBr", "lengths_Å": {"Br296–H295": 1.42}, "stiff_vibrations_per_cm": [2638], "bonded_neighbours_Å": {"H295": "Br296 1.42", "Br296": "H295 1.42"}, "loewdin_charges_e": {"H295": 0.22, "Br296": -0.14, "mean of all atoms": 0.04}, "homo_lumo_gap_eV": {"r²SCAN+rVV10": 6.8, "HSE06-D3(BJ)": 7.31}}]}, "structures": {"about": "Positions in Å of the reacting groups and the atoms that hold them, with the vacuum along +z. The slab is periodic in its plane, so two bonded atoms may be printed a cell apart. The minima and saddles are r²SCAN+rVV10's.", "the surface before the step": "Ge23 7.71 10.63 13.74; Ge24 11.52 10.61 13.80; Si27 7.74 13.18 13.59; Si28 11.48 13.15 13.59; Si54 5.72 9.86 12.55; Si55 9.63 9.83 12.51; Si56 13.47 9.87 12.54; H295 11.51 10.09 15.24; Br296 7.82 9.83 15.92", "the surface after the step": "Ge23 7.69 10.62 13.78; Ge24 11.53 10.62 13.78; Si27 7.74 13.19 13.59; Si28 11.48 13.19 13.59; Si54 5.74 9.86 12.53; Si55 9.61 9.81 12.54; Si56 13.48 9.86 12.53"}, "run_times": ["relaxations with the learned potential PET-MAD and D3(BJ) (296 atoms): 62 s on 8 vCPUs (AMD EPYC).", "search for the step's paths with the learned potential PET-MAD and D3(BJ), 2 runs (296 atoms): 1,634 to 2,174 s each on 16 vCPUs (AMD EPYC, Intel Xeon).", "r²SCAN+rVV10 relaxation in our DFT code, with the learned potential PET-MAD choosing the steps, 3 runs (294 to 296 atoms): 283 to 371 s each on 16 vCPUs (AMD EPYC, Intel Xeon).", "a run of our DFT code that needed more memory, 5 runs (294 to 296 atoms): 289 to 412 s each on 16 vCPUs (AMD EPYC, Intel Xeon).", "r²SCAN+rVV10 single point in our DFT code, with a search for lower electronic states, 5 runs (294 to 296 atoms): 176 to 941 s each on 32 vCPUs (AMD EPYC, Intel Xeon).", "r²SCAN+rVV10 search for saddles and their ends in our DFT code, with the learned potential PET-MAD choosing the steps, 2 runs (296 atoms): 11,401 to 40,098 s each on 32 vCPUs (AMD EPYC, Intel Xeon).", "search for the lowest product with the learned potential PET-MAD and D3(BJ) (296 atoms): 313 s on 16 vCPUs (AMD EPYC).", "r²SCAN+rVV10 relaxation in our DFT code, with the learned potential PET-MAD choosing the steps (294 atoms): 644 s on 32 vCPUs (Intel Xeon).", "r²SCAN+rVV10 relaxation of a molecule in our DFT code, with the learned potential PET-MAD choosing the steps (2 atoms): 52 s on 8 vCPUs (Intel Xeon).", "r²SCAN+rVV10 single point of a molecule in our DFT code, with a search for lower electronic states (2 atoms): 36 s on 8 vCPUs (Intel Xeon).", "rev-vdW-DF2 single point of a molecule in our DFT code, with a search for lower electronic states (2 atoms): 35 s on 8 vCPUs (Intel Xeon).", "RPBE single point of a molecule in our DFT code, with a search for lower electronic states (2 atoms): 19 s on 8 vCPUs (Intel Xeon).", "HSE06-D3(BJ) single point of a molecule in our DFT code, with a search for lower electronic states (2 atoms): 22 s on 8 vCPUs (Intel Xeon).", "rev-vdW-DF2 single point in our DFT code, with a search for lower electronic states, 2 runs (294 to 296 atoms): 179 to 572 s each on 32 vCPUs (AMD EPYC, Intel Xeon).", "RPBE single point in our DFT code, with a search for lower electronic states (296 atoms): 368 s on 16 vCPUs (Intel Xeon).", "HSE06-D3(BJ) single point in our DFT code, with a search for lower electronic states, 2 runs (294 to 296 atoms): 2,520 to 3,104 s each on 32 vCPUs (Intel Xeon).", "RPBE single point in our DFT code, with a search for lower electronic states (294 atoms): 479 s on 32 vCPUs (Intel Xeon).", "r²SCAN+rVV10 force constants by finite differences in our DFT code (294 atoms): 7,152 s on 32 vCPUs (Intel Xeon).", "r²SCAN+rVV10 force constants by finite differences in our DFT code (2 atoms): 41 s on 8 vCPUs (Intel Xeon).", "r²SCAN+rVV10 force constants by finite differences in our DFT code (296 atoms): 2,097 s on 16 vCPUs (AMD EPYC)."]}